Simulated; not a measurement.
{"formula": "Hg4CdS5", "space_group": "P3m1", "property": "lattice thermal conductivity", "of": {"temperature_K": 300}, "method": {"name": "the phonons' Boltzmann equation with three-phonon, four-phonon and isotope scattering but none by electrons, and wave-like tunnelling between branches, on forces from r²SCAN+rVV10", "program": "The DFT code, phono3py 4.13 and FourPhonon 1.3, with our own scripts for the force constants", "known_error": "In our tests near 300 K, some in PBEsol, crystals that were too anharmonic for this method or had imaginary modes came out at 0.3 to 4 times the measured value."}, "notes": ["Hg and Cd are ordered here on sites with like surroundings, over which a real sample may mix them at random. The conductivity is the ordered model's. Scattering by disorder is left out, so the disordered alloy's may be several times lower, above all where it mixes unlike masses.", "An element's sites are numbered in the order in which the structure lists them.", "The supercells' electrons are smeared by 0.2 eV, which weakens any anomaly that comes from the Fermi surface.", "Wavevectors q are in the reciprocal axes of the conventional cell.", "The values leave out spin–orbit coupling."], "caution": "Some of these results are doubtful; see the notes after them.", "values": {"conductivity_W_per_m_K": null}, "structure": {"cell": {"a": 4.165, "c": 33.946}, "sites": [["Hg", "1a", 0, 0, 0], ["Hg", "1a", 0, 0, 0.1988], ["Hg", "1a", 0, 0, 0.3979], ["Hg", "1a", 0, 0, 0.5987], ["Hg", "1a", 0, 0, 0.7994], ["Hg", "1b", "1/3", "2/3", 0.4984], ["Hg", "1b", "1/3", "2/3", 0.6991], ["Hg", "1b", "1/3", "2/3", 0.8998], ["Cd", "1b", "1/3", "2/3", 0.1], ["Cd", "1b", "1/3", "2/3", 0.2989], ["S", "1a", 0, 0, 0.1235], ["S", "1a", 0, 0, 0.3225], ["S", "1a", 0, 0, 0.5233], ["S", "1a", 0, 0, 0.724], ["S", "1a", 0, 0, 0.9247], ["S", "1b", "1/3", "2/3", 0.025], ["S", "1b", "1/3", "2/3", 0.224], ["S", "1b", "1/3", "2/3", 0.423], ["S", "1b", "1/3", "2/3", 0.6237], ["S", "1b", "1/3", "2/3", 0.8244]], "relaxed_in": "r²SCAN+rVV10", "starting_structure": "a calculated one from the Alexandria database"}, "ground_state": {"method": "r²SCAN+rVV10", "program": "dft", "energy_above_hull_meV_per_atom": 36, "magnetic_order": "none"}, "notes_on_the_results": {"notes": ["The conductivity isn't settled, since at 300 K the calculated widths of its phonons are on average 9.7% of their frequencies, and we trust this perturbation theory only up to 8%. Without four-phonon scattering, whose calculated rates are unsure once they are so high, the mean width would be 4.4%. The fitted force constants give no imaginary phonon.", "The solution itself came to 0.81 W/(m K), as a mean over directions. That and the figures below may be far off, and count as no values. In our tests, crystals that were too anharmonic mostly came out at 0.4 to 0.9 times their measured conductivities, but CuI at 4 times. The force constants were fitted to the forces in 70 randomly displaced supercells, without the long-range forces of Born charges, which need a gap.", "By direction, the solution came to 0.83 W/(m K) in the plane of a and b, and 0.78 along c.", "In r²SCAN+rVV10 the crystal has no gap, or one of under 0.1 eV. Heat that electrons carry, which is most of a good metal's, is left out, and so is their scattering of phonons. In our test, InAs, InSb and black phosphorus, whose calculated gaps are under 0.1 eV, came within 13% of their measured conductivities. Cu, TiC and θ-TaN came within 15% of the lattice's part in published calculations that have that scattering, but W was 4 times as high. Al was about 2 to 3.5 times as high as published even without it. TiN, HfN, TaC and NbC, which were checked for their high values, were 4 to 9 times as high as published lattice parts.", "The heat capacity is 1.52 MJ/(m³ K). In displacements as large as classical thermal motion's, the cubic forces are 28% of the harmonic ones. The strongest bonds set that figure, which says little of a loosely held atom. Over all the modes, most of which carry little heat, the phonons' widths are on average 9.7% of their frequencies, and would be 4.4% without four-phonon scattering. Four-phonon collisions make 41% of the scattering of those that carry the heat.", "Half of the heat is carried by phonons below 37 cm⁻¹, and nine tenths below 118, in a spectrum that reaches 295 and whose widest gap runs from 131 to 179. Half is carried by free paths of over 6.9 nm, in modes that hold 2.0% of the heat capacity. Half is carried by phonons that are faster than 1.3 km/s, and half by those that live longer than 4.5 ps. These medians follow whichever modes still carry the heat, so more scattering can raise them.", "By frequency, in steps of 25 cm⁻¹ from zero, the shares of the heat are 41, 16, 19, 12, 5, 1, 0, 0, 2 and 3%, with 2% above 250. By branch, counted from the lowest at each wavevector, the first 6 carry 8, 11, 3, 3, 12 and 1%, and the other 54 together 63%.", "These are the 8 modes with the largest shares of the heat on this mesh of 363 wavevectors, each with its number of equivalent wavevectors, its frequency, speed and lifetime, and their joint share: branch 5 at q = (0, 0, 1/3), ×2, 12 cm⁻¹, 3.5 km/s, 190 ps, 10.9%; branch 2 at q = (0, 1/11, 1/3), ×6, 11 cm⁻¹, 1.3 km/s, 43 ps, 3.1%; branch 2 at q = (1/11, 0, 1/3), ×6, 12 cm⁻¹, 1.3 km/s, 40 ps, 3.1%; branch 1 at q = (1/11, 0, 0), ×6, 10 cm⁻¹, 1.2 km/s, 29 ps, 2.1%; branch 2 at q = (1/11, 0, 0), ×6, 10 cm⁻¹, 1.0 km/s, 33 ps, 1.7%; branch 2 at q = (0, 0, 1/3), ×2, 4 cm⁻¹, 1.2 km/s, 230 ps, 1.6%; branch 1 at q = (0, 0, 1/3), ×2, 4 cm⁻¹, 1.2 km/s, 230 ps, 1.6%; branch 18 at q = (0, 0, 1/3), ×2, 23 cm⁻¹, 3.4 km/s, 16 ps, 1.4%. The modes nearest Γ also stand for the longer waves that the mesh misses, so their shares, and those of the lowest frequencies, depend on the mesh. The four-phonon rates are sampled at random, so the lifetime and share of a mode that is scattered mostly that way can be far off.", "It would be 130% higher without four-phonon scattering, 1% higher with one isotope of each element, and 1% lower by relaxation times, which treat every collision as resisting the flow. The rise without four-phonon scattering is more than those collisions' share suggests, partly since it rests on modes with little other scattering, which are sampled coarsely. Tunnelling between modes gives 22% of it, or 0.17 W/(m K), which is left out of the shares of the heat above. In grains of 100 nm, whose walls scatter every phonon, it is 0.68 W/(m K), or 84% as much. Of the heat in those grains, tunnelling aside, half is carried below 52 cm⁻¹ and nine tenths below 126, and the lowest three branches carry 17%. With the bulk crystal's tunnelling, the conductivity within such a grain is 0.77 W/(m K) along a, 0.77 along b and 0.51 along c. Tunnelling isn't calculated again for the mean values without four-phonon scattering, with one isotope of each element and in grains, but is held at 0.17 W/(m K).", "By the fitted force constants, the lowest optical mode at Γ is 11 cm⁻¹, moving the atoms mostly perpendicular to c, with 82% of its kinetic energy on Hg (18% on Hg8 and 17% on Hg3) and 13% on S; and the lowest mode of the waves that double the cell, at A, is 6 cm⁻¹, moving the atoms mostly perpendicular to c, with 84% of its kinetic energy on Hg (18% on Hg7 and 17% on Hg5) and 14% on S. Under 40 cm⁻¹ the fit can be off by tens of cm⁻¹, and can hide a weak instability.", "At 300 K its phonons are strongly damped. Heat then also shifts their frequencies, which is left out, and can change the value by a third or more. This cell is nearly made up of copies of a smaller one, whose branches it folds together, so tunnelling's share isn't settled. In our test, on structures that a learned potential relaxed and with its forces, practically pure MgO, Si and AlN in cells of 16 to 64 atoms got 11 to 25% less conductivity than in their own cells, and up to 22% of it counted as tunnelling, against under 1%.", "Its harmonic spectrum, by frozen waves, leaves it unsettled whether any mode is imaginary.", "The remaining notes are on the crystal's structure and ground state.", "In r²SCAN+rVV10, a gap as narrow as this crystal's is often half the real one, or less."]}, "run_times": {"this_property": ["Drawing of randomly displaced supercells: 2 s on 4 vCPUs (AMD EPYC).", "r²SCAN+rVV10 single point, 74 runs: from 36 s (60 atoms, 16 k-points) to 2.2 min (100 atoms, 12 k-points) on 16 vCPUs, summing to 95 min.", "phono3py and FourPhonon, phonon Boltzmann transport with three-phonon scattering and randomly sampled four-phonon processes, after a fit of force constants to given forces (20 atoms, 363 three-phonon q-points): 6.1 min on 16 vCPUs (Intel Xeon).", "Together these used 27 vCPU-hours."]}}